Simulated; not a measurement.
{"material": "amorphous Sn₃₉Zn₃₀In₁₆Ge₁₅ oxide", "family": "amorphous oxide semiconductors", "design": {"base": "Sn", "second": "Zn", "second_percent": 30, "third": "Ge", "third_percent": 15, "fourth": "In", "fourth_percent": 16}, "nominal_atomic_percent": {"Ge": 5.73, "In": 6.11, "O": 61.83, "Sn": 14.89, "Zn": 11.45}, "method": "The learned potential PET-MAD-S 1.6 cooled 6 melts of about 100 atoms (starting temperature 3500 to 4000 K) at 77 to 260 K/ps, with its pressure corrected to DFT's, to 45% of their starting temperature, and then to 300 K in a few ps. r²SCAN+rVV10 then relaxed each glass's atoms and volume at 0 K. Springs kept the hot anions from pairing. So fast a quench leaves more disorder than a real glass has, and the composition may really crystallise or unmix. VASP then calculated the cells in r²SCAN+rVV10 at one k-point, without spin. A cell counts as relaxed if no force is over 0.15 eV/Å. A learned potential proposes how the ions follow a strain or a field, and directions in which it slides are pinned. That can leave one cell's modulus a fifth too high. The moduli are Voigt's averages, an upper bound. Neighbours are counted within 1.32 times the cation's usual distance to its three nearest anions, and their means are over the cations. The mean bond length averages each kind of bond's median. The formation energy is from the elements' crystals and molecules, whose runs had their own cutoff and k-meshes, with no correction. The electrons' responses are plain r²SCAN's. ε∞ is from our DFT code, by perturbation theory on a 3×3×3 mesh, with the cells as VASP had relaxed them. The ions' part of κ is VASP's, with Born charges from a finite field at one k-point. The spectrum is VASP's, of independent electrons on a 3×3×3 mesh, with the empty bands raised by HSE06's shift. Tauc's line is fitted where α is 30,000 to 200,000 per cm, and no gap is given where it ends well below the cells' lowest transitions. The index is at 633 nm, from our DFT code's ε∞, with that spectrum's dispersion.", "check_against_measurements": {"summary": "Against measurements on dense films and bulk glasses of oxides and oxynitrides, this method's mean error, and its root-mean-square error in a change, were: density 1% low and 5% (45 cases); Young's modulus 18% low and 21% (29 cases); index 1% high and 3% (34 cases); dielectric constant κ 3% low and 37% (76 cases); Tauc gap 13% low and 23% (31 cases, and 1 with no value). Over amorphous materials of all sorts, they were 1% high and 2% for 50 bond lengths, and 1% high and 13% for 53 coordination numbers. No formation energy or thermal conductivity was compared. Those cases had ε∞ from VASP's finite field at one k-point, so the index and κ with our DFT code's ε∞ haven't been compared with measurements.", "properties": {"density": {"bar": "met", "least_change_taken_as_resolved": "12%"}, "Young's modulus": {"bar": "missed, with an error in a change of 21% (23% among films), against a bar of 11% and 64% for predicting no change", "least_change_taken_as_resolved": "26%"}, "refractive index": {"bar": "missed, with an error in a change of 4.1% among films, against a bar of 3.5% and 19% for predicting no change", "least_change_taken_as_resolved": "7%"}, "dielectric constant κ": {"bar": "missed, with an error in a change of 37% (45% among films), against a bar of 15% and 90% for predicting no change", "least_change_taken_as_resolved": "57%"}, "mean bond length": {"bar": "missed, with an error in a change of 2.7% among films, against a bar of 2% and 22% for predicting no change", "least_change_taken_as_resolved": "4%"}, "mean coordination number": {"bar": "missed, with an error in a change of 13% (15% among films), against a bar of 10% and 69% for predicting no change", "least_change_taken_as_resolved": "17%"}}}, "density_g_per_cm3": {"mean": 6.005, "standard_error": 0.07, "cells": 6}, "youngs_modulus_gpa": {"mean": 100.984, "standard_error": 3.903, "cells": 6}, "refractive_index": {"mean": 2.072, "standard_error": 0.015, "cells": 4}, "static_dielectric_constant": {"mean": 13.345, "standard_error": 0.665, "cells": 4}, "mean_coordination": {"mean": 5.139, "standard_error": 0.033, "cells": 6}, "mean_bond_length_angstrom": {"mean": 2.025, "standard_error": 0.003, "cells": 6}, "formation_energy_ev_per_atom": {"mean": -1.712, "standard_error": 0.006, "cells": 6}, "reuss_lower_bound_on_youngs_modulus_gpa": 94.211, "neighbours": {"Ge": {"O": {"number": 4.286, "median_distance_angstrom": 1.774}}, "In": {"O": {"number": 5.861, "median_distance_angstrom": 2.157}}, "O": {"Ge": {"number": 0.402, "median_distance_angstrom": 1.774}, "In": {"number": 0.566, "median_distance_angstrom": 2.157}, "Sn": {"number": 1.37, "median_distance_angstrom": 2.056}, "Zn": {"number": 0.831, "median_distance_angstrom": 2.008}}, "Sn": {"O": {"number": 5.678, "median_distance_angstrom": 2.056}}, "Zn": {"O": {"number": 4.493, "median_distance_angstrom": 2.008}}}, "notes_on_the_results": {"remarks": ["1 of the 6 melts showed Bragg peaks at first, and ended amorphous only when cooled again, faster.", "HSE06's highest filled and lowest empty levels at Γ, which may be a defect's, lie 2.59, 2.45, 2.21, 2.38 eV apart in the cells. It puts the six levels on each side of the gap 1.20 eV further apart, on average, than r²SCAN does.", "No Tauc gap is given, since the fitted line ends below the cells' lowest transitions.", "The cells' own indices are 2.049, 2.045, 2.097, 2.097, and those cells' mean density is 6.048 g/cm³."]}, "run_times": ["r²SCAN response to a field in our DFT code, 4 runs (99 to 102 atoms): 27 to 35 s each on one H100."]}